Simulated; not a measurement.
{"property": "nucleation of a metal on a surface: a small cluster, flat against heaped", "metal": "Mn", "atoms": 3, "substrate": "monolayer 1T-PtSe₂", "series": ["Mn clusters on monolayer 1T-PtSe₂, by the number of atoms", "Clusters of 3 atoms on monolayer 1T-PtSe₂, by the metal", "Clusters of 3 Mn atoms, by the substrate"], "slab": "It's one free-standing layer. Its cell has 48 atoms.", "method": "Plane-wave PAW DFT, with a dipole correction, a 2×2 k-mesh and 0.03 eV of Gaussian smearing, from which the energies are extrapolated to none. r²SCAN+rVV10 (cutoff 570 eV) chose the structures. PBEsol (420 eV) and rev-vdW-DF2 (420 eV) relaxed those again wherever they give a value, with no wider search. Each of these has its own lattice constant. In the DFT code each final energy had a search for lower electronic states with collinear spins, which doesn't try every magnetic order. There is no spin–orbit, zero-point or thermal term, and no vibrations were calculated. The free atom is in each method's lowest state, which needn't be the real atom's.", "search": "The learned potentials PET-MAD-S v1.6.0 and PET-OMat-S v1.0.0 (with D3) and a third one relaxed 370 random, grown and altered starts, and any that split or came within 4.3 Å of its periodic image was dropped. r²SCAN+rVV10 at 450 eV on a 1×1 k-mesh shifted off Γ began to relax 21 of their low structures, and went on with 14, of which 4 had the full settings. A potential also chose some of the relaxations' steps, but every structure here ends on DFT's own forces (at most 0.06 eV/Å, or 0.08 in the other relaxed methods). In PBEsol the lone adatom is a lower one, at another site or spin than the one that is printed, from a separate search for its diffusion in the same cell. The clusters had no such search, so that is left out of the agreement on the binding's sign.", "definitions": "A cluster is heaped if an atom sits on top of others, or stands over 1.2 Å above one and clearly further from the slab, so an upright one counts. Any other is called flat, and can be tilted, puckered or even three-dimensional. Either may be a saddle. One under which a bond of the slab has parted counts apart, as reacted. Reactions, alloying and defects weren't searched for. But for their difference, the energies are of the lower of flat and heaped, and a positive binding is a gain.", "known_errors": "This method missed our own marks against measurements. In r²SCAN+rVV10, dimers' binding on metals had a median error of 47% (0.09 eV; always guessing the measured median gives 34%), too strong in 6 of 14, with the right sign in 10 of 11 changes over 0.1 eV. Lone atoms' binding, nearly all on metals, had a median error of 26% (0.53 eV; always guessing the measured median gives 15%), too strong in 21 of 26, with the right sign in 48 of 62 changes over 0.1 eV. Whether the flat cluster of six is the lower gave the observed wetting in 50 of 59 pairs, and wrongly said 'wets' in 9 and 'does not wet' in 0, while guessing that metals alone are wetted gets 50. No nitride, silica or passivated face was among these. A search of twice the effort from another seed, on 25 random pairs of this sort, ended over 0.1 eV lower for 8 of 129 structures and as much higher for 1 (by at most 1.2 eV, or 11% of that one's binding against free atoms). It found 6 forms that the first hadn't, and missed 3. With a denser mesh (and a metal one layer thicker) or a wider sheet, the binding per atom of 12 clusters of four against free atoms moved by at most 0.09 eV (2%). Heaped less flat moved by at most 0.11 eV (10% of its mean size), but for one case whose new search missed the lowest heap, by 2.0 eV.", "doubts": ["Some of these results are doubtful; see the notes after them."], "note": "Its flat form's atoms differ in height by 1.1 Å, so that form isn't a level layer.", "energies_eV": {"binding per atom, against lone adatoms": {"r²SCAN+rVV10": 0.04}, "binding of the last atom, against a lone adatom": {"r²SCAN+rVV10": -0.82}, "binding per atom, against free atoms": {"r²SCAN+rVV10": 1.74}}, "changes_of_form": ["In PBEsol the flat cluster reacted with the surface.", "In rev-vdW-DF2 the flat cluster reacted with the surface.", "Of the flat structures that r²SCAN+rVV10 followed, 1 fell apart, 7 reacted with the surface and 1 didn't converge. So the one that is given may be barely stable, or a saddle."], "forms_not_found": {"heaped": "Of the heaped structures that r²SCAN+rVV10 followed, 7 reacted with the surface and 2 became flat."}, "reacted_over_the_lowest_intact_in_r²SCAN+rVV10_eV": -5.77, "structures_in_r²SCAN+rVV10": {"surface_cell_ang": [[14.74, 0.0], [7.37, 12.76]], "flat": {"shape": "planar", "raised_atoms": 0, "distances_between_neighbours_ang": [2.62, 2.66, 2.78], "each_atom's_nearest_in_the_slab_ang": ["Se 2.58", "Se 2.50, Se 2.56, Se 2.71", "Se 2.55, Se 2.59, Se 2.80, Pt 2.91"], "heights_over_the_clean_slab's_highest_atom_but_H_ang": [2.78, 1.66, 1.71], "largest_move_of_a_slab_atom_but_H_ang": 0.37, "bader_charge_e": 1.58, "atoms'_Hirshfeld_moments_muB": [4.9, -4.4, 4.5], "moment_of_the_cell_muB": 5.0, "highest_filled_and_lowest_empty_level_on_the_mesh_from_the_vacuum_eV": [-4.27, -4.13], "binding_within_the_cluster_lifted_off_and_frozen_eV": 1.92, "binding_of_that_frozen_cluster_to_the_slab_eV": 3.31, "distance_to_its_periodic_image_ang": 12.5, "atoms_from_its_middle_ang": ["Mn -0.66 -1.25 0.73", "Mn 1.45 -0.06 -0.39", "Mn -0.79 1.31 -0.34"], "nearest_slab_atoms_ang": ["Se 3.14 -1.02 -1.95", "Se -2.49 2.31 -1.96", "Se 1.26 2.13 -1.69", "Se -0.61 -1.04 -1.85", "Pt -0.59 1.18 -3.23"]}, "reacted": {"shape": "planar", "distances_between_neighbours_ang": [2.53, 2.55], "each_atom's_nearest_in_the_slab_ang": ["Se 2.39, Pt 2.62, Se 2.65, Se 2.66", "Se 2.46, Se 2.55, Se 2.57, Pt 2.60, Pt 2.61, Pt 2.62", "Se 2.39, Pt 2.60, Se 2.65, Se 2.74"], "heights_over_the_clean_slab's_highest_atom_but_H_ang": [-0.49, -0.9, -0.58], "slab_bonds_parted": {"Pt–Se": 6}, "largest_move_of_a_slab_atom_but_H_ang": 1.72, "bader_charge_e": 3.14, "atoms'_Hirshfeld_moments_muB": [4.3, -3.8, 4.2], "moment_of_the_cell_muB": 5.0, "highest_filled_and_lowest_empty_level_on_the_mesh_from_the_vacuum_eV": [-5.31, -4.74], "distance_to_its_periodic_image_ang": 10.1, "atoms_from_its_middle_ang": ["Mn 2.29 0.37 0.17", "Mn 0.02 -0.68 -0.24", "Mn -2.31 0.31 0.08"], "nearest_slab_atoms_ang": ["Se 4.19 1.44 1.13", "Se -4.12 1.45 1.15", "Se 0.00 1.38 1.09", "Se -1.78 -2.19 0.77", "Se 1.86 -2.17 0.76", "Pt -1.31 0.14 -2.32", "Pt 0.04 -3.23 -0.79", "Pt 1.43 0.13 -2.29", "Se -3.66 -0.89 -2.07", "Se 0.06 -1.76 -2.89", "Se 3.76 -0.89 -2.08", "Se 1.89 2.47 -1.96", "Se -1.80 2.48 -1.98", "Pt -5.49 0.18 -0.58", "Pt -3.67 3.35 -0.48", "Pt 5.57 0.18 -0.58", "Pt 3.76 3.35 -0.47"]}}, "lone_adatom": {"binding_against_the_free_atom_eV": {"r²SCAN+rVV10": 1.7, "PBEsol": 2.38, "rev-vdW-DF2": 1.67}, "in_r²SCAN+rVV10": {"each_atom's_nearest_in_the_slab_ang": ["Se 2.47, Se 2.47, Se 2.47"], "heights_over_the_clean_slab's_highest_atom_but_H_ang": [1.33], "largest_move_of_a_slab_atom_but_H_ang": 0.19, "bader_charge_e": 0.9, "atoms'_Hirshfeld_moments_muB": [4.6], "moment_of_the_cell_muB": 5.0, "highest_filled_and_lowest_empty_level_on_the_mesh_from_the_vacuum_eV": [-4.45, -4.17]}}, "free_atom's_unpaired_electrons": {"r²SCAN+rVV10": 5.0, "PBEsol": 5.0, "rev-vdW-DF2": 5.0, "HSE06+D3(BJ)": 5.0}, "clean_slab_in_r²SCAN+rVV10": {"band_edges_from_the_vacuum_on_a_3x3_mesh_through_Gamma_eV": [-5.95, -4.36]}, "other_runs": "Those of the lone adatom, the clean slab and the other references are in this pair's record of two atoms, and each smaller cluster's in its own.", "notes_on_the_results": {"doubts": ["With 1, 2 and 3 Mn a reacted structure lies lower in r²SCAN+rVV10, so the intact ones that the energies use are only metastable.", "1 of the promising structures' relaxations didn't converge, and could have ended lower."]}, "run_times": ["relaxations with a learned potential, and not DFT, 4 runs (51 atoms): 1 to 29 s each on one shared H100.", "search for a cluster's structures on the learned potential PET-MAD-S v1.6.0 (51 atoms): 248 s on 8 vCPUs (AMD EPYC).", "search for a cluster's structures on the learned potential PET-OMat-S v1.0.0 (51 atoms): 290 s on 8 vCPUs (AMD EPYC).", "r²SCAN+rVV10 points of a first look at a cluster, in the DFT code, 8 runs (51 atoms): 14 to 24 s each on one H100.", "r²SCAN+rVV10 points of a first look at a cluster (first steps chosen on PET-MAD-S v1.6.0, corrected to them), in the DFT code, 9 runs (51 atoms): 21 to 27 s each on one H100.", "r²SCAN+rVV10 points of a first look at a cluster (first steps chosen on PET-OMat-S v1.0.0, corrected to them), in the DFT code, 4 runs (51 atoms): 20 to 33 s each on one H100.", "r²SCAN+rVV10 points that relax a cluster (first steps chosen on PET-OMat-S v1.0.0, corrected to them), in the DFT code, 3 runs (51 atoms): 20 to 86 s each on one H100.", "r²SCAN+rVV10 points that relax a cluster (first steps chosen on PET-MAD-S v1.6.0, corrected to them), in the DFT code, 5 runs (51 atoms): 27 to 66 s each on one H100.", "r²SCAN+rVV10 points that relax a cluster, in the DFT code, 6 runs (51 atoms): 27 to 66 s each on one H100.", "r²SCAN+rVV10 points that relax a cluster, with the search for lower states, in the DFT code, 6 runs (51 atoms): 101 to 133 s each on one H100.", "r²SCAN+rVV10 points that relax a cluster, with the search for lower states (first steps chosen on PET-OMat-S v1.0.0, corrected to them), in the DFT code (51 atoms): 72 s on one H100.", "PBEsol points that relax a cluster, with the search for lower states, in the DFT code, 3 runs (51 atoms): 34 to 60 s each on one H100.", "rev-vdW-DF2 points that relax a cluster, with the search for lower states, in the DFT code, 3 runs (51 atoms): 37 to 68 s each on one H100.", "r²SCAN+rVV10 single points of a cluster lifted off its slab, with the search for lower states, in the DFT code (3 atoms): 15 s on one H100."]}